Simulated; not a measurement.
{"formula": "RbErZnS3", "space_group": "Cmcm", "property": "band gap", "method": {"name": "HSE06, without phonons or spin–orbit coupling", "program": "our DFT code", "known_error": "In our tests on six semiconductors with 4f electrons in the core, HSE06's gap was narrower than the measured one, mostly an edge of absorption, by 0.35 eV on average and by up to 0.6."}, "notes": ["Real 4f levels can lie within the gap, and absorb light below it.", "Coordinates of k are in the reciprocal axes of the conventional cell.", "The remaining notes are on the crystal's structure and ground state.", "Er is calculated as trivalent, with its 4f electrons held in the core, so their moment and levels are left out. Its PAW file is pslibrary's, regenerated with an added f projector that was set by agreement with VASP."], "values": {"band_gap_eV": 3.65, "gap_type": "indirect", "valence_top_at": "Γ", "conduction_bottom_at": "zone-boundary point k = (0, 1, 0)", "least_direct_gap_eV": 3.75, "least_direct_gap_at": "zone-boundary point k = (0, 1, 0)"}, "structure": {"cell": {"a": 3.939, "b": 14.511, "c": 10.389}, "sites": [["Rb", "4c", 0, 0.2591, 0.25], ["Er", "4a", 0, 0, 0], ["Zn", "4c", 0, 0.5405, 0.25], ["S", "4c", 0, 0.9441, 0.25], ["S", "8f", 0, 0.379, 0.5601]], "relaxed_in": "r²SCAN+rVV10", "starting_structure": "a calculated one, made by putting other elements into a structure from the Materials Project or the Crystallography Open Database and relaxing it with the learned potential PET-OMat"}, "ground_state": {"method": "r²SCAN+rVV10", "program": "our DFT code", "energy_above_hull_meV_per_atom": 2, "band_gap_eV": 3.04, "magnetic_order_without_4f_moments": "none"}, "run_times": {"this_property": ["Our DFT code, HSE06 single point with band energies (12 atoms, 24 k-points, bands at 4 k-points): 80 s on 16 vCPUs (Intel Xeon)."]}}